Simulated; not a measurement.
{"formula": "HfPd14Cu", "space_group": "P4/mmm", "property": "optical response and colour of a metal", "method": {"name": "r²SCAN", "program": "dft", "known_error": "In our tests on 21 metals, its reflectance near 633 nm missed the measured one by 4 percentage points in the median, but by 19 to 28 in copper, TiN and AuAl₂, and in an earlier test by 38 in VN."}, "notes": ["The spectrum is that of independent particles, without local fields or spin–orbit coupling. The free electrons' damping isn't calculated, but taken as 0.1 eV. The transitions between bands are smeared by 0.1 eV, and their lifetimes, which would smooth peaks and dips, are left out.", "A reflectance is a flat surface's at normal incidence, and the colour is that of its mirror reflection in daylight. They and ε are means over polarisations. The film is free-standing and has that mean ε, and the sunlight is AM1.5G. The sphere is far smaller than the wavelength, and a value for a range is a mean over photon energy.", "The lowest plasmon is taken as the first energy at which ε₁ rises through zero with an ε₂ under 2, or under 5 if that zero is sharp. The strongest peak of energy loss can lie far higher. Over 8 eV ε₁ often grazes zero, so the plasmon can be many eV wide, and another zero could have counted. Its energy hasn't been tested against measurement."], "structure": {"cell": {"a": 5.545, "c": 7.804}, "sites": [["Hf", "1a", 0, 0, 0], ["Pd", "1b", 0, 0, 0.5], ["Pd", "1d", 0.5, 0.5, 0.5], ["Pd", "2e", 0, 0.5, 0.5], ["Pd", "2f", 0, 0.5, 0], ["Pd", "8r", 0.2509, 0.2509, 0.2458], ["Cu", "1c", 0.5, 0.5, 0]], "relaxed_in": "r²SCAN", "starting_structure": "a calculated one from the Alexandria database"}, "values": {"unscreened_plasma_energy_of_free_electrons_eV": 4.59, "least_unscreened_plasma_energy_over_polarisations_eV": 4.01, "polarisation_of_plasmon_and_onset": "across c", "lowest_plasmon_eV": 8.25, "interband_onset_eV": null, "reflectance_percent": {"450 nm": 56, "550 nm": 63, "633 nm": 68, "650 nm": 69}, "permittivity_at_633_nm": {"ε1": -13, "ε2": 18}, "interband_ε2": {"0.5 eV": 100, "0.75 eV": 70, "1 eV": 50, "1.25 eV": 40, "1.5 eV": 31, "2 eV": 18, "3 eV": 13, "5 eV": 6.5}, "plasmonic_quality_−ε1/ε2_at_633_nm": 0.68, "colour_CIELAB": {"L*": 83, "a*": 3, "b*": 6, "C*": 6}, "sunlight_absorbed_by_an_opaque_piece_percent": 31, "daylight_through_a_10_nm_film_percent": 25, "width_of_hyperbolic_range_eV": 0.0, "absorption_of_a_small_sphere_in_water_um2_per_um3": {"400 to 700 nm": 16, "700 to 1350 nm": 3.4}, "mean_interband_ε2_from_800_to_2500_nm": 55}, "ground_state": {"method": "r²SCAN", "program": "dft", "energy_above_hull_meV_per_atom": 20, "magnetic_order": "none"}, "notes_on_the_results": {"notes": ["The free electrons' plasma energy is 4.59 eV (4.9 across c and 4.0 along c). The plasmon is given for light polarised across c, where the crystal conducts best. With the transitions between bands, the lowest plasmon lies at 8.25 eV, where that polarisation's ε₁ rises through zero and ε₂, with the free electrons' part, is 1.9.", "For light polarised across c, the ε₂ of the transitions between bands is already over 1 at 0.3 eV, the lowest energy that is looked at, so no onset is given. A clear window, in which it stays under 1 just above the plasmon, is looked for only where the plasmon lies under 5 eV.", "The absorption of a small sphere of it in water has no strong, clear peak between 0.5 and 5 eV, but rises to 82 μm² per μm³ by 5 eV. The sphere's plasmon needs ε₁ near −3.5 and a small ε₂."]}, "run_times": {"this_property": ["r²SCAN single point with independent-particle optics (16 atoms, 256 k-points, 298 bands, k·p interpolation between the k-points): 10 min on 4 vCPUs (Intel Xeon)."]}}